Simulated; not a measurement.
{"series": "W through openings in monolayer 1T-PtS₂", "what_changes": "the opening", "about": "These values are gathered from the members' own records, and the series may have further members that aren't given here. A pair of members is compared in the methods that have both. The methods disagree on it if two put it in opposite orders, each by more than any stated margin, and it's otherwise too close to tell if one is within that margin. Signs are counted likewise. A percentage is null where the mean size is within the margin. Agreement between methods doesn't show that they're right.", "quantities": [{"quantity": "the barrier for one neutral atom to pass through, from where it lands on the upper face (0 where it falls into the opening; a low one can hide a deep trap, as it leaves out the energy to get away), in eV", "methods_and_checks": ["Plane-wave PAW DFT in our DFT code, on a neutral, free-standing sheet. r²SCAN+rVV10 (in TaS₂ and NbS₂, rev-vdW-DF2) relaxed the minima and paths, which the learned potential PET-MAD-S 1.6 proposed, and the other functionals are single points at its structures. The barriers are unchecked, as we found no measured one for a metal's passage through a known opening. Against related measurements, mostly on supported sheets or bulk crystals, r²SCAN+rVV10 missed two of our marks. Taking a top under the free atom's energy plus 0.3 eV as passable, it gave 4 of 5 reported outcomes (3 of them inferred with DFT's help), but not the only one that was blocked, Au at bilayer silica. For K on graphene it gave a binding 46% (0.46 eV) stronger, and a height just over 7% lower, than those on graphite, against marks of 25% and 7%. It met our marks on 6 bond lengths in graphene's holes (1.2% off on average; 4 are EXAFS fits of N-doped carbon powders) and on adatoms' sites and magnetism (5 of 6 right, but not Co's site). The search can miss a lower path or minimum. A second one, with other random starts and twice the effort, moved 5 of 58 random cases' barriers by over 0.1 eV: one down by 0.4 eV (53%), and four up by 8 to 14%. Another learned potential led DFT to a barrier over 0.1 eV lower in 2 of 27 (by 4 to 5%), and to such a deeper minimum in 1 of 28 (by 7% of its binding). Cells about twice as large moved 10 barriers by 0.05 eV on average (1.5% of their mean, but 45% of the smallest), and their binding energies by up to 7%, though the cases that depend most on the k-mesh weren't among them. In 4 cases VASP, on the same structures, differed by up to 0.02 eV in the barrier (at most 8%) and up to 0.13 eV in the binding energy (29% of that one)."], "members": [{"member": "no defect", "note": "In r²SCAN+rVV10 the cell's moment is 2 μB at the upper landing and 0 at the top, so the barrier assumes that the spin changes freely on the way. The finer k-mesh moved r²SCAN+rVV10's binding energy from 6.27 to 5.98 eV, so it probably depends on the cell's size too.", "r²SCAN+rVV10": 1.94, "HSE06+rVV10": 1.95, "rev-vdW-DF2": 1.78, "RPBE": 1.98}, {"member": "one S vacancy in the upper face", "note": "A trap lies on the path, out of which the atom has to climb about 5.2 eV in r²SCAN+rVV10, more than the barrier from above. On the way from below the atom meets a trap, out of which it has to climb about 3.7 eV in r²SCAN+rVV10, more than the barrier from that side. In r²SCAN+rVV10 the cell's moment is 2 μB at the upper landing and 4 at the top, so the barrier assumes that the spin changes freely on the way.", "r²SCAN+rVV10": 2.66, "HSE06+rVV10": 2.72, "rev-vdW-DF2": 2.63, "RPBE": 2.24}, {"member": "two S vacancies, one in each face and as close as they can be", "note": "A trap lies on the path, out of which the atom has to climb about 2.2 eV in r²SCAN+rVV10, more than the barrier from above. ", "r²SCAN+rVV10": 0.1, "HSE06+rVV10": 0.15, "rev-vdW-DF2": 0.1, "RPBE": 0.14}], "agreement": {"margin": 0.1, "all methods": {"on_each_member's_sign": {"agree": 2, "disagree": 0, "too_close_to_tell": 1}, "on_each_pair's_order": {"agree": 3, "disagree": 0}}, "HSE06+rVV10 against r²SCAN+rVV10": {"on_each_member's_sign": {"agree": 2, "disagree": 0, "too_close_to_tell": 1}, "on_each_pair's_order": {"agree": 3, "disagree": 0}, "mean_difference": 0.04, "mean_absolute_difference_as_percent_of_the_mean_size": 2.6, "mean_absolute_difference_in_changes_between_members_as_percent_of_their_mean_size": 2.0}, "rev-vdW-DF2 against r²SCAN+rVV10": {"on_each_member's_sign": {"agree": 2, "disagree": 0, "too_close_to_tell": 1}, "on_each_pair's_order": {"agree": 3, "disagree": 0}, "mean_difference": -0.0633, "mean_absolute_difference_as_percent_of_the_mean_size": 4.0, "mean_absolute_difference_in_changes_between_members_as_percent_of_their_mean_size": 6.2}, "RPBE against r²SCAN+rVV10": {"on_each_member's_sign": {"agree": 2, "disagree": 0, "too_close_to_tell": 1}, "on_each_pair's_order": {"agree": 3, "disagree": 0}, "mean_difference": -0.113, "mean_absolute_difference_as_percent_of_the_mean_size": 10.6, "mean_absolute_difference_in_changes_between_members_as_percent_of_their_mean_size": 18.0}}}, {"quantity": "the atom's binding energy in the deepest minimum that was found at the opening with the sheet's atoms in their places, from the free atom (positive where it binds), in eV", "methods_and_checks": ["Plane-wave PAW DFT in our DFT code, on a neutral, free-standing sheet. r²SCAN+rVV10 (in TaS₂ and NbS₂, rev-vdW-DF2) relaxed the minima and paths, which the learned potential PET-MAD-S 1.6 proposed, and the other functionals are single points at its structures. The barriers are unchecked, as we found no measured one for a metal's passage through a known opening. Against related measurements, mostly on supported sheets or bulk crystals, r²SCAN+rVV10 missed two of our marks. Taking a top under the free atom's energy plus 0.3 eV as passable, it gave 4 of 5 reported outcomes (3 of them inferred with DFT's help), but not the only one that was blocked, Au at bilayer silica. For K on graphene it gave a binding 46% (0.46 eV) stronger, and a height just over 7% lower, than those on graphite, against marks of 25% and 7%. It met our marks on 6 bond lengths in graphene's holes (1.2% off on average; 4 are EXAFS fits of N-doped carbon powders) and on adatoms' sites and magnetism (5 of 6 right, but not Co's site). The search can miss a lower path or minimum. A second one, with other random starts and twice the effort, moved 5 of 58 random cases' barriers by over 0.1 eV: one down by 0.4 eV (53%), and four up by 8 to 14%. Another learned potential led DFT to a barrier over 0.1 eV lower in 2 of 27 (by 4 to 5%), and to such a deeper minimum in 1 of 28 (by 7% of its binding). Cells about twice as large moved 10 barriers by 0.05 eV on average (1.5% of their mean, but 45% of the smallest), and their binding energies by up to 7%, though the cases that depend most on the k-mesh weren't among them. In 4 cases VASP, on the same structures, differed by up to 0.02 eV in the barrier (at most 8%) and up to 0.13 eV in the binding energy (29% of that one)."], "members": [{"member": "no defect", "note": "In its deepest minimum the guest has taken the site of one Pt, which it has pushed 1.9 Å away. That minimum still counts, as that atom keeps at least half of its bonds. The finer k-mesh moved r²SCAN+rVV10's binding energy from 6.27 to 5.98 eV, so it probably depends on the cell's size too.", "r²SCAN+rVV10": 5.98, "HSE06+rVV10": 5.76, "rev-vdW-DF2": 6.49, "RPBE": 5.47}, {"member": "one S vacancy in the upper face", "note": "In r²SCAN+rVV10 a minimum with an atom of the sheet out of its place lies 1.87 eV deeper. In its deepest minimum the guest has taken the site of one Pt, which it has pushed 2.0 Å away. That minimum still counts, as that atom keeps at least half of its bonds.", "r²SCAN+rVV10": 5.83, "HSE06+rVV10": 5.8, "rev-vdW-DF2": 6.23, "RPBE": 5.19}, {"member": "two S vacancies, one in each face and as close as they can be", "note": "In r²SCAN+rVV10 a minimum with an atom of the sheet out of its place lies 1.7 eV deeper. In its deepest minimum the guest has taken the site of one Pt, which it has pushed 1.9 Å away. That minimum still counts, as that atom keeps at least half of its bonds. ", "r²SCAN+rVV10": 6.47, "HSE06+rVV10": 6.29, "rev-vdW-DF2": 6.93, "RPBE": 5.87}], "agreement": {"margin": 0.1, "all methods": {"on_each_member's_sign": {"agree": 3, "disagree": 0}, "on_each_pair's_order": {"agree": 2, "disagree": 0, "too_close_to_tell": 1}}, "HSE06+rVV10 against r²SCAN+rVV10": {"on_each_member's_sign": {"agree": 3, "disagree": 0}, "on_each_pair's_order": {"agree": 2, "disagree": 0, "too_close_to_tell": 1}, "mean_difference": -0.143, "mean_absolute_difference_as_percent_of_the_mean_size": 2.4, "mean_absolute_difference_in_changes_between_members_as_percent_of_their_mean_size": 29.7}, "rev-vdW-DF2 against r²SCAN+rVV10": {"on_each_member's_sign": {"agree": 3, "disagree": 0}, "on_each_pair's_order": {"agree": 3, "disagree": 0}, "mean_difference": 0.457, "mean_absolute_difference_as_percent_of_the_mean_size": 7.5, "mean_absolute_difference_in_changes_between_members_as_percent_of_their_mean_size": 17.2}, "RPBE against r²SCAN+rVV10": {"on_each_member's_sign": {"agree": 3, "disagree": 0}, "on_each_pair's_order": {"agree": 3, "disagree": 0}, "mean_difference": -0.583, "mean_absolute_difference_as_percent_of_the_mean_size": 9.6, "mean_absolute_difference_in_changes_between_members_as_percent_of_their_mean_size": 20.3}}}]}